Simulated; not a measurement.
{"formula": "GaZr4N2S", "space_group": "P-6m2", "property": "orbital make-up of the electronic states", "method": {"name": "r²SCAN, with Löwdin's projections of the states", "program": "our DFT code", "known_error": "In our tests on 61 crystals, our DFT code and VASP agreed within 0.05 eV on a centre and 1 point on a share nine times in ten, but another choice of orbitals often changes a share by 10 to 60% of itself, and typically moves a centre by 0.1 eV, or by 0.3 for an early metal's d and 0.7 for a metal's p."}, "notes": ["Our DFT code projects the states on free atoms' orbitals, made orthogonal by Löwdin's method, and our own script averages over energy, so counts and shares are approximate.", "A shell's centre is the mean energy of the middle 80% of its filled states, over all its element's atoms, and its marks are the means around their 10% and 90% points. Its count includes its share of the bonds, so a formally empty shell has one too.", "What a shell has below the lowest energy that is counted, as in the 2s bands of N, O and F, is left out, so its count can be short.", "Energies are from the Fermi level, and states are counted down to −12 eV, or −17 for Ga 4s. A shell may have gaps between its marks, so its centre is a mean and needn't be a level. Weight in a distant band can pull a mark far out, and the centre too.", "Densities of states are of both spins, and are converged to about 5%, except beside narrow peaks and in dips. Those at the Fermi level are averaged over about 0.1 eV, so beside a steep edge they take in its tail.", "The rest of the states lies in shells that aren't named, such as most elements' outer s, or in no orbital, as between the atoms. Most metals' empty p shells aren't projected on, so their neighbours' counts and shares take in part of that weight."], "values": {"filled_shells": {"Ga 4s": {"electrons_per_atom": 1.2, "centre_eV": -6.24, "lower_mark_eV": -8.3, "upper_mark_eV": -3.9}, "Ga 4p": {"electrons_per_atom": 2.2, "centre_eV": -2.38, "lower_mark_eV": -6.3, "upper_mark_eV": -1.0}, "Zr 4d": {"electrons_per_atom": 2.7, "centre_eV": -3.35, "lower_mark_eV": -6.5, "upper_mark_eV": -0.6}, "N 2p": {"electrons_per_atom": 4.0, "centre_eV": -5.55, "lower_mark_eV": -6.6, "upper_mark_eV": -4.6}, "S 3p": {"electrons_per_atom": 4.6, "centre_eV": -5.65, "lower_mark_eV": -7.4, "upper_mark_eV": -3.7}}, "states_at_the_fermi_level_per_eV_per_atom": 0.35, "mean_states_per_eV_per_atom_in_ranges_from_the_fermi_level": {"−1.5 to 0 eV": 0.3, "−0.3 to 0 eV": 0.33, "0 to 0.3 eV": 0.44, "0 to 1.5 eV": 0.53}, "shares_at_the_fermi_level_percent": {"Zr 4d": 81, "Ga 4p": 8, "N 2p": 4, "S 3p": 2, "Ga 4s": 1, "the rest": 4}, "states_at_the_fermi_level_per_eV_per_atom_of_its_element": {"Ga 4s": 0.016, "Ga 4p": 0.22, "Zr 4d": 0.56, "N 2p": 0.061, "S 3p": 0.049}}, "structure": {"cell": {"a": 3.329, "c": 12.955}, "sites": [["Ga", "1a", 0, 0, 0], ["Zr", "2g", 0, 0, 0.3595], ["Zr", "2h", "1/3", "2/3", 0.17], ["N", "2i", "2/3", "1/3", 0.2622], ["S", "1d", "1/3", "2/3", 0.5]], "relaxed_in": "r²SCAN", "starting_structure": "a calculated one from the Open Quantum Materials Database"}, "ground_state": {"method": "r²SCAN", "program": "our DFT code", "energy_above_hull_meV_per_atom": 82, "magnetic_order": "none"}, "notes_on_the_results": {"notes": ["Within 1.5 eV of the Fermi level the density of states, per eV and atom and averaged over about 0.1 eV, is highest (0.77) at +0.95 eV. Within 1.5 eV of the Fermi level it is lowest (0.18) at −0.75 eV."]}, "run_times": {"this_property": ["Our DFT code, r²SCAN single point with density of states (8 atoms, 432 k-points, 2,645-point k-mesh for the density of states): 35 s on 4 vCPUs (AMD EPYC)."]}}